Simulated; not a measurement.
{"formula": "Na2ZrI6", "space_group": "R-3", "property": "relaxed structure and formation energy", "method": {"name": "r²SCAN+rVV10", "program": "our DFT code", "known_error": "On layered crystals in our tests, it missed measured formation enthalpies by 0.08 eV per atom and volumes by 1.9% on average. Its competing phases and elements may have used any of our builds. Put on one zero, their energies agreed within 0.13 meV per atom in nine of ten, but about one magnetic run in fifty ended in another state."}, "notes": ["A learned potential took the relaxation's first steps, and DFT finished it. No distortion of lower symmetry was looked for, except any that an order of spins or orbitals brings, so the crystal may be unstable against one.", "The values with spin–orbit coupling rest on a further run, with no atom moved. All the others leave it out. In our tests on six compounds, our DFT code and VASP differed by 0.01 eV per atom on average in the coupling's effect on the formation energy.", "The hull is built from a list of measured and predicted phases of these elements, in the same method. Most of those were relaxed by a learned potential and then loosely by DFT, which in a few left the potential's cell as it was.", "In our tests the cohesive energies of 22 transition metals missed by 0.4 eV per atom on average, and a compound carries its elements' errors in proportion.", "The formation energy is relative to bcc Na, ω-Zr (lower in r²SCAN+rVV10 than its usual form) and solid I₂.", "The gap of a halide in r²SCAN+rVV10 is typically 25 to 35% too narrow, by our tests.", "With spin–orbit coupling a gap in r²SCAN+rVV10 is usually too narrow, so it needn't be nearer the real one than the gap without."], "caution": "Some of these results are doubtful; see the notes after them.", "values": {"formation_energy_eV_per_atom": -1.246, "energy_above_hull_meV_per_atom": 0, "cohesive_energy_eV_per_atom": 3.13, "band_gap_eV": 2.05, "gap_is_direct": false, "least_direct_gap_eV": 2.08, "density_g_per_cm3": 4.41, "volume_Å3_per_atom": 37.58, "magnetic_order": "none", "formation_energy_with_spin_orbit_eV_per_atom": -1.231, "band_gap_with_spin_orbit_eV": 1.77, "least_direct_gap_with_spin_orbit_eV": 1.79, "dimensions_of_bonding": 2, "is_polar": false, "nearest_neighbours_Å": {"Zr–I": 2.88, "Na–I": 3.15}, "neighbours": {"Na": "6 I (3 at 3.15 and 3 at 3.16 Å) [NaI₆ octahedron, angles 82 to 96°]", "Zr": "6 I at 2.88 Å [ZrI₆ octahedron]", "I": "1 Zr at 2.88 Å and 2 Na at 3.15 and 3.16 Å"}, "lowest_mixture_of_other_formulas": [{"formula": "ZrI4", "space_group": "P2/c", "share_of_atoms": 0.556, "formation_energy_eV_per_atom": -1.061, "structure_is_from": "the Materials Project"}, {"formula": "NaI", "space_group": "Fm-3m", "share_of_atoms": 0.444, "formation_energy_eV_per_atom": -1.472, "structure_is_from": "the Materials Project"}], "energy_above_that_mixture_meV_per_atom": -3}, "structure": {"cell": {"a": 7.599, "c": 20.29}, "sites": [["Na", "6c", 0, 0, 0.3282], ["Zr", "3a", 0, 0, 0], ["I", "18f", 0.011, 0.3107, 0.0842]], "relaxed_in": "r²SCAN+rVV10", "before_relaxation": {"source": "a calculated one, made by putting other elements into a structure from the Materials Project or the Crystallography Open Database and relaxing it with the learned potential PET-OMat", "space_group": "R-3", "cell": {"a": 7.834, "c": 22.038}, "sites": [["Na", "6c", 0, 0, 0.331], ["Zr", "3a", 0, 0, 0], ["I", "18f", 0.0069, 0.3021, 0.0772]]}}, "notes_on_the_results": {"notes": ["Through its 6 I, Na shares edges with 3 Na and 3 Zr. Through its 6 I, Zr shares edges with 6 Na.", "The strongest bonds, judged by their lengths, form layers, and the shortest contact between those is I–I at 4.17 Å.", "Learned potentials relaxed some other structures of this formula and put them higher, and DFT didn't calculate them, so one may still be lower.", "No moments survive from a start with parallel spins.", "The band gap is indirect, from Γ to the zone-boundary point k = (0.5, 0, 0.5). The least direct gap lies at Γ. Here k is in the reciprocal axes of the conventional cell."]}, "run_times": {"relaxation_and_ground_state": ["Our DFT code, r²SCAN+rVV10 single point, 2 runs (9 atoms): 10 s (25 k-points) and 16 s (3×3×3 k-mesh, spin-polarised) on 4 vCPUs (Intel Xeon).", "Our DFT code, r²SCAN+rVV10 relaxation, 2 runs (9 atoms): 17 s (3×3×3 k-mesh, 7 steps) and 23 s (5×5×5 k-mesh, 2 steps) on 4 vCPUs (Intel Xeon).", "Our DFT code, r²SCAN+rVV10 single point with band energies (9 atoms, 3×3×3 k-mesh, bands at 51 k-points): 8 s on 16 vCPUs (AMD EPYC).", "Our DFT code, r²SCAN+rVV10 single point with band energies (9 atoms, 3×3×3 k-mesh, bands at 25 k-points): 20 s on 4 vCPUs (Intel Xeon).", "Our DFT code, r²SCAN+rVV10+SOC single point with band energies, 2 runs (9 atoms, 25 k-points): 6 s (bands at 8 k-points) and 10 s (with a search for the band edges over many further k-points) on 16 vCPUs (AMD EPYC).", "Together these used 12 vCPU-minutes."]}}